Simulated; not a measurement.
{"formula": "CoCN2", "space_group": "P6_3/mmc", "property": "electric field gradients and quadrupole couplings", "method": {"name": "r²SCAN", "program": "dft", "known_error": "In our tests on 74 crystals, none a known magnet or with a U, 83 quadrupole couplings lay typically 10% from the measured ones, but small ones can be far off, and in four salts with nearly degenerate d orbitals Fe's Mössbauer splittings were mostly 1.6 to 3 times too large."}, "notes": ["The gradients are for atoms at rest. Vzz is the tensor's principal value of largest size. A coupling is the size of eQVzz/h, for the isotope's tabulated quadrupole moment Q (Stone, IAEA, INDC(NDS)-0833, 2021).", "The gradients are those of the magnetic state, whose order, uneven filling of the orbitals or slight distortion can give a site a gradient or an asymmetry that the structure's symmetry forbids. Where it makes a site's atoms differ, the largest is given. An NQR line leaves out the hyperfine field of that order, which would split it.", "The remaining notes are on the crystal's structure and ground state.", "r²SCAN can choose the wrong magnetic order, or give one to a crystal that really has none.", "r²SCAN puts the magnetic metals Cr, Fe and Co too low in energy beside many of their compounds, so this crystal's energy above the hull may be too high."], "caution": "The crystal's structure or ground state is in some doubt; see the notes after the results.", "structure": {"cell": {"a": 3.171, "c": 9.345}, "sites": [["Co", "2a", 0, 0, 0], ["C", "2c", "1/3", "2/3", 0.25], ["N", "4f", "1/3", "2/3", 0.1187]], "relaxed_in": "r²SCAN", "starting_structure": "a calculated one from the Materials Project"}, "values": {"sites": {"Co": {"Vzz_1e21_V_per_m2": 11.0, "asymmetry": 0.0, "Vzz_axis": "along c", "isotope": "59Co", "quadrupole_coupling_size_MHz": 111, "highest_NQR_line_MHz": 23.9}, "C": {"Vzz_1e21_V_per_m2": -3.79, "asymmetry": 0.0}, "N": {"Vzz_1e21_V_per_m2": 1.54, "asymmetry": 0.0, "isotope": "14N", "quadrupole_coupling_size_MHz": 0.759, "highest_NQR_line_MHz": 0.57}}}, "ground_state": {"method": "r²SCAN", "program": "dft", "energy_above_hull_meV_per_atom": 109, "magnetic_order": "antiferromagnetic"}, "notes_on_the_results": {"notes": ["By Löwdin's projections, Co's d orbitals hold 7.32 electrons, and dxy + dx²−y² − (dxz + dyz)/2 − dz² is +0.36, with z along the axis of Vzz. These counts move charge from anions to cations, so they compare only between sites with like neighbours, and to about 0.03 electron. A positive imbalance makes Vzz more positive, but uneven p orbitals, which aren't counted, often outweigh it.", "The remaining notes are on the crystal's structure and ground state.", "Without a U, the gap in r²SCAN of a compound with moments on an open d shell can be several times too narrow."]}, "run_times": {"this_property": ["r²SCAN single point with electric field gradients (8 atoms, 576 k-points, spin-polarised): 25 s on 4 vCPUs (AMD EPYC).", "r²SCAN single point (8 atoms, 576 k-points, spin-polarised): 34 s on 4 vCPUs (AMD EPYC).", "Together these used 3.9 vCPU-minutes."]}}